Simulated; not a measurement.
{"formula": "PbO2", "space_group": "C2/m", "property": "electric field gradients and quadrupole couplings", "method": {"name": "r²SCAN", "program": "dft", "known_error": "In our tests on 74 crystals, 83 quadrupole couplings of various elements lay typically 10% from the measured ones, and within 25% four times in five, though small ones can be far off."}, "notes": ["The gradients are for atoms at rest. Vzz is the tensor's principal value of largest size. A coupling is the size of eQVzz/h, for the isotope's tabulated quadrupole moment Q (Stone, IAEA, INDC(NDS)-0833, 2021). A site's number counts its element's sites in the structure's order.", "Spin–orbit coupling is left out, which can move the gradients at and beside Pb. In our tests it moved some heavy elements' by next to nothing, and Bi's in Bi₂Se₃ by over half.", "We haven't compared a gradient at Pb1 and Pb2 with measurement, so the known error doesn't cover it."], "caution": "The crystal's structure or ground state is in some doubt; see the notes after the results.", "structure": {"cell": {"a": 15.581, "b": 3.396, "c": 5.018, "beta": 95.19}, "sites": [["Pb", "2a", 0, 0, 0], ["Pb", "4i", 0.3413, 0, 0.4544], ["O", "4i", 0.0903, 0, 0.351], ["O", "4i", 0.2335, 0, 0.7183], ["O", "4i", 0.4302, 0, 0.149]], "relaxed_in": "r²SCAN", "starting_structure": "a calculated one from the Open Quantum Materials Database"}, "values": {"sites": {"Pb1": {"Vzz_1e21_V_per_m2": 14.3, "asymmetry": 0.02}, "Pb2": {"Vzz_1e21_V_per_m2": 17.9, "asymmetry": 0.49}, "O1": {"Vzz_1e21_V_per_m2": -12.8, "asymmetry": 0.12, "Vzz_axis": "at 86° to its shortest bond (to Pb)", "isotope": "17O", "quadrupole_coupling_size_MHz": 7.95, "highest_NQR_line_MHz": 2.38}, "O2": {"Vzz_1e21_V_per_m2": -6.88, "asymmetry": 0.04, "Vzz_axis": "at 65° to its shortest bond (to Pb)", "isotope": "17O", "quadrupole_coupling_size_MHz": 4.26, "highest_NQR_line_MHz": 1.28}, "O3": {"Vzz_1e21_V_per_m2": -12.4, "asymmetry": 0.24, "Vzz_axis": "at 84° to its shortest bond (to Pb)", "isotope": "17O", "quadrupole_coupling_size_MHz": 7.64, "highest_NQR_line_MHz": 2.27}}}, "ground_state": {"method": "r²SCAN", "program": "dft", "energy_above_hull_meV_per_atom": 45, "magnetic_order": "none"}, "notes_on_the_results": {"notes": ["By Löwdin's projections, O1's p orbital along the axis of Vzz holds 1.88 electrons, and the two across it 1.54 each on average; O2's p orbital along the axis of Vzz holds 1.76 electrons, and the two across it 1.57 each on average; O3's p orbital along the axis of Vzz holds 1.87 electrons, and the two across it 1.55 each on average. These counts move charge from anions to cations, so they compare only between sites with like neighbours, and to about 0.03 electron. In our tests such counts followed large changes of a gradient, but not always those of about 10%.", "The remaining notes are on the crystal's structure and ground state.", "The crystal's relaxation moved far from the starting structure.", "The crystal lies 45 meV per atom above another structure of this formula, a measured one (COD 9014175) in space group P4_2/mnm.", "In r²SCAN, a gap as narrow as this crystal's is often half the real one, or less."]}, "run_times": {"this_property": ["r²SCAN single point with electric field gradients, 2 runs (9 atoms): 18 s (1,440 k-points) and 27 s (3,072 k-points) on 16 vCPUs (AMD EPYC).", "r²SCAN single point (9 atoms, 750 k-points): 12 s on 16 vCPUs (AMD EPYC).", "Together these used 15 vCPU-minutes."]}}